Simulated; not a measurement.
{"formula": "CsPuHCl6", "space_group": "P1", "property": "magnetic ground state among collinear orders", "method": {"name": "r²SCAN+U (U = 1 eV on Pu)", "program": "dft", "known_error": "Our tests don't give its error for the magnetic order of a compound of Np or Pu, and it can choose the wrong order, or give one to a crystal that really has none."}, "notes": ["The moments are spins alone, and a site's is that within a sphere whose radius is about 0.4 of its atom's shortest bond.", "The values with spin–orbit coupling rest on a further run, with no atom moved and the spins started along c. All the others leave it out. A small change in an actinide's spin doesn't show that the coupling matters little.", "The moments on plutonium are the spins alone, without the orbital moment, which opposes the spin and is usually as large or larger. The real moments on plutonium, and their order, may be quite different, or they may vanish."], "caution": "Some of these results are doubtful; see the notes after them.", "values": {"magnetic_order": "ferromagnetic", "kind_of_order_is_decided_in_this_method": false, "net_moment_μB_per_formula_unit": 4.0, "magnetisation_T": 0.15, "site_moments_μB": {"Pu": 3.82}, "with_spin_orbit": {"sizes_of_spin_moments_μB": {"Pu": 3.64}, "net_spin_moment_μB_per_formula_unit": 3.85}, "without_it_on_the_same_k_points": {"sizes_of_spin_moments_μB": {"Pu": 3.82}, "net_spin_moment_μB_per_formula_unit": 4.0}, "list_of_orders": [{"order": "spins opposed in none of the Pu–Pu pairs at 6.24 Å, all at 7.24 Å and all at 7.49 Å", "energy_meV_per_magnetic_atom": 0.0}, {"order": "parallel spins", "energy_meV_per_magnetic_atom": 0}, {"order": "spins opposed in none of the Pu–Pu pairs at 6.24 Å, all at 7.24 Å and none at 7.49 Å", "energy_meV_per_magnetic_atom": 0.0}, {"order": "spins opposed in none of the Pu–Pu pairs at 6.24 Å, none at 7.24 Å and all at 7.49 Å", "energy_meV_per_magnetic_atom": 0.0}, {"order": "spins opposed in all of the Pu–Pu pairs at 6.24 Å, all at 7.24 Å and none at 7.49 Å", "energy_meV_per_magnetic_atom": 0.1}]}, "structure": {"cell": {"a": 6.238, "b": 7.236, "c": 7.494, "alpha": 104.21, "beta": 90.55, "gamma": 112.37}, "sites": [["Cs", "1a", 0, 0, 0], ["Pu", "1a", 0.7733, 0.276, 0.5833], ["H", "1a", 0.3293, 0.5308, 0.5077], ["Cl", "1a", 0.0397, 0.486, 0.889], ["Cl", "1a", 0.1476, 0.5209, 0.4], ["Cl", "1a", 0.4916, 0.035, 0.7489], ["Cl", "1a", 0.5618, 0.1302, 0.2522], ["Cl", "1a", 0.5926, 0.556, 0.6639], ["Cl", "1a", 0.9846, 0.0306, 0.4962]], "relaxed_in": "r²SCAN+U (U = 1 eV on Pu)", "starting_structure": "a calculated one from the Alexandria database"}, "ground_state": {"method": "r²SCAN+U", "program": "dft", "energy_above_hull_meV_per_atom": 39}, "notes_on_the_results": {"notes": ["By their coarse meshes of k-points, the list's energies can be several meV off.", "The lowest orders that were compared lie within 1 meV per magnetic atom of each other, so in this method the crystal would order only below about 10 K, if at all, unless other pairs of spins couple more strongly.", "The magnetic order is undecided, since the lowest states are too close to rank with confidence. One of them has opposed spins and no net moment, and the values are for another.", "This is the lowest state found from eight collinear starts. The list's distances and energies, per Pu, are from rougher runs with fewer k-points, on the structure relaxed from parallel spins. With the full k-points, and relaxed only where that promised a gain, the best other state lies 0.1 meV per Pu higher. In the rougher runs, an opposed order at +0.2 meV per Pu has a gap in r²SCAN+U that is 0.06 eV wider than parallel spins'. The list leaves out further states, from +0.2 up.", "The electrons with a U may settle in several states, and this is the lowest that a search found in this cell."]}}